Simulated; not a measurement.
{"series": "Ions by the loss of CO from M(CO)3(NCMe), in the gas", "what_changes": "the central atom, M", "about": "These values are gathered from the members' own records, and the series may have further members that aren't given here. A pair of members is compared in the methods that have both. The methods disagree on it if two put it in opposite orders, each by more than any stated margin, and it's otherwise too close to tell if one is within that margin. Signs are counted likewise. A percentage is null where the mean size is within the margin. Agreement between methods doesn't show that they're right.", "quantities": [{"quantity": "the threshold at 0 K of dissociative ionisation, in eV", "methods_and_checks": ["A threshold is the least energy that an electron has to bring for the parts at rest, with no barrier or resonance calculated, and a negative one means that the step gives out energy. Single points in PySCF, in a triple-zeta basis with diffuse functions (quadruple zeta for CCSD(T)), on ωB97X-D3(BJ) structures, with a shared spin–orbit shift and, unless the value is vertical, zero-point energy. A member may never have been made. Each ion has the lowest form that any start reached. Other isomers weren't searched for, and may lie lower. The check that follows covers only the members that are marked as within it. On 16 measured thresholds of dissociative ionisation (of halomethanes, three hydrides and three carbonyls), ωB97M-V is off by a mean of 0.25 eV (2.1%), which passes the limit of 3% that was set beforehand, as do its trends."], "members": [{"member": "e⁻ + Fe(CO)3(NCMe) → Fe(CO)2(NCMe)⁺ (rearranged) + CO + 2 e⁻", "note": "Fe(CO)2(NCMe)⁺ has 1 stretched or broken Fe–C bond (3.16 Å). So this value isn't comparable with an intact ion's. ωB97M-V lies 0.46 eV outside the other functionals' range for this value, so the main value is unsure. In smaller compounds of transition metals where it did so, CCSD(T) usually lay towards the others. In the reference determinant of B2GP-PLYP-D3(BJ), Fe(CO)3(NCMe) is a mixture of spins (⟨S²⟩ is 2.77, against 2.00 for a pure triplet), which makes B2GP-PLYP-D3(BJ) less sure.", "ωB97M-V": 6.75, "PBE0-D3(BJ)": 7.32, "r²SCAN-D4": 8.24, "B2GP-PLYP-D3(BJ)": 7.21}, {"member": "e⁻ + Ru(CO)3(NCMe) → Ru(CO)2(NCMe)⁺ (rearranged) + CO + 2 e⁻", "note": "Ru(CO)2(NCMe)⁺ has 1 stretched or broken Ru–C bond (3.23 Å). So this value isn't comparable with an intact ion's. ωB97M-V lies 0.47 eV outside the other functionals' range for this value, so the main value is unsure. In smaller compounds of transition metals where it did so, CCSD(T) usually lay towards the others.", "ωB97M-V": 7.66, "PBE0-D3(BJ)": 8.13, "r²SCAN-D4": 8.41, "B2GP-PLYP-D3(BJ)": 8.52}, {"member": "e⁻ + Ni(CO)3(NCMe) → Ni(CO)2(NCMe)⁺ (rearranged) + CO + 2 e⁻", "note": "Ni(CO)2(NCMe)⁺ has 1 stretched or broken Ni–C bond (3.09 Å). So this value isn't comparable with an intact ion's. ωB97M-V lies 0.40 eV outside the other functionals' range for this value, so the main value is unsure. In smaller compounds of transition metals where it did so, CCSD(T) usually lay towards the others. The double hybrid lies 1.23 eV outside the other functionals' range for this value. Either side may be wrong, as where one determinant describes a species badly.", "ωB97M-V": 7.07, "PBE0-D3(BJ)": 7.47, "r²SCAN-D4": 8.47, "B2GP-PLYP-D3(BJ)": 9.7}], "agreement": {"margin": 0.05, "all methods": {"on_each_member's_sign": {"agree": 3, "disagree": 0}, "on_each_pair's_order": {"agree": 2, "disagree": 1}}, "PBE0-D3(BJ) against ωB97M-V": {"on_each_member's_sign": {"agree": 3, "disagree": 0}, "on_each_pair's_order": {"agree": 3, "disagree": 0}, "mean_difference": 0.48, "mean_absolute_difference_as_percent_of_the_mean_size": 6.7, "mean_absolute_difference_in_changes_between_members_as_percent_of_their_mean_size": 18.7}, "r²SCAN-D4 against ωB97M-V": {"on_each_member's_sign": {"agree": 3, "disagree": 0}, "on_each_pair's_order": {"agree": 2, "disagree": 1}, "mean_difference": 1.21, "mean_absolute_difference_as_percent_of_the_mean_size": 16.9, "mean_absolute_difference_in_changes_between_members_as_percent_of_their_mean_size": 81.3}, "B2GP-PLYP-D3(BJ) against ωB97M-V": {"on_each_member's_sign": {"agree": 3, "disagree": 0}, "on_each_pair's_order": {"agree": 2, "disagree": 1}, "mean_difference": 1.32, "mean_absolute_difference_as_percent_of_the_mean_size": 18.4, "mean_absolute_difference_in_changes_between_members_as_percent_of_their_mean_size": 238.5}}}, {"quantity": "the threshold at 0 K of dissociative attachment, with the electron on what remains, in eV", "methods_and_checks": ["A threshold is the least energy that an electron has to bring for the parts at rest, with no barrier or resonance calculated, and a negative one means that the step gives out energy. Single points in PySCF, in a triple-zeta basis with diffuse functions (quadruple zeta for CCSD(T)), on ωB97X-D3(BJ) structures, with a shared spin–orbit shift and, unless the value is vertical, zero-point energy. A member may never have been made. Each ion has the lowest form that any start reached. Other isomers weren't searched for, and may lie lower. Thresholds of attachment aren't checked against measurements."], "members": [{"member": "e⁻ + Fe(CO)3(NCMe) → Fe(CO)2(NCMe)⁻ (rearranged) + CO", "note": "Fe(CO)2(NCMe)⁻ has 1 stretched or broken Fe–N bond (3.15 Å), 1 stretched or broken C–C bond (2.77 Å) and 1 new Fe–C contact at a bonding distance (2.05 Å). So this value isn't comparable with an intact ion's. That form came from a start with a ligand already split, which anions with most other ligands didn't have. ωB97M-V lies 0.37 eV outside the other functionals' range for this value, so the main value is unsure. In smaller compounds of transition metals where it did so, CCSD(T) usually lay towards the others. In the reference determinant of B2GP-PLYP-D3(BJ), Fe(CO)3(NCMe) is a mixture of spins (⟨S²⟩ is 2.77, against 2.00 for a pure triplet), which makes B2GP-PLYP-D3(BJ) less sure. Its own record has more doubts.", "ωB97M-V": -0.88, "PBE0-D3(BJ)": -0.5, "r²SCAN-D4": -0.47, "B2GP-PLYP-D3(BJ)": -0.39}, {"member": "e⁻ + Ru(CO)3(NCMe) → Ru(CO)2(NCMe)⁻ (rearranged) + CO", "note": "Ru(CO)2(NCMe)⁻ has 1 stretched or broken Ru–N bond (3.26 Å), 1 stretched or broken C–C bond (2.90 Å) and 1 new Ru–C contact at a bonding distance (2.16 Å). So this value isn't comparable with an intact ion's. That form came from a start with a ligand already split, which anions with most other ligands didn't have. ωB97M-V lies 0.45 eV outside the other functionals' range for this value, so the main value is unsure. In smaller compounds of transition metals where it did so, CCSD(T) usually lay towards the others.", "ωB97M-V": -0.91, "PBE0-D3(BJ)": -0.46, "r²SCAN-D4": -0.42, "B2GP-PLYP-D3(BJ)": -0.39}, {"member": "e⁻ + Ni(CO)3(NCMe) → Ni(CO)2(NCMe)⁻ (rearranged) + CO", "note": "Ni(CO)2(NCMe)⁻ has 1 stretched or broken Ni–N bond (3.16 Å), 1 stretched or broken C–C bond (3.79 Å) and 1 new Ni–C contact at a bonding distance (2.05 Å). So this value isn't comparable with an intact ion's. That form came from a start with a ligand already split, which anions with most other ligands didn't have. The methods disagree on the form of Ni(CO)2(NCMe)⁻: another is lower in B2GP-PLYP-D3(BJ), by up to 0.55 eV. ωB97M-V lies 0.35 eV outside the other functionals' range for this value, so the main value is unsure. In smaller compounds of transition metals where it did so, CCSD(T) usually lay towards the others. Its own record has more doubts.", "ωB97M-V": -0.25, "PBE0-D3(BJ)": 0.1, "r²SCAN-D4": 0.35, "B2GP-PLYP-D3(BJ)": 2.12}], "agreement": {"margin": 0.05, "all methods": {"on_each_member's_sign": {"agree": 2, "disagree": 1}, "on_each_pair's_order": {"agree": 2, "disagree": 0, "too_close_to_tell": 1}}, "PBE0-D3(BJ) against ωB97M-V": {"on_each_member's_sign": {"agree": 2, "disagree": 1}, "on_each_pair's_order": {"agree": 2, "disagree": 0, "too_close_to_tell": 1}, "mean_difference": 0.393, "mean_absolute_difference_as_percent_of_the_mean_size": 57.8, "mean_absolute_difference_in_changes_between_members_as_percent_of_their_mean_size": 15.2}, "r²SCAN-D4 against ωB97M-V": {"on_each_member's_sign": {"agree": 2, "disagree": 1}, "on_each_pair's_order": {"agree": 2, "disagree": 0, "too_close_to_tell": 1}, "mean_difference": 0.5, "mean_absolute_difference_as_percent_of_the_mean_size": 73.5, "mean_absolute_difference_in_changes_between_members_as_percent_of_their_mean_size": 28.8}, "B2GP-PLYP-D3(BJ) against ωB97M-V": {"on_each_member's_sign": {"agree": 2, "disagree": 1}, "on_each_pair's_order": {"agree": 2, "disagree": 0, "too_close_to_tell": 1}, "mean_difference": 1.13, "mean_absolute_difference_as_percent_of_the_mean_size": 165.7, "mean_absolute_difference_in_changes_between_members_as_percent_of_their_mean_size": 284.8}}}]}